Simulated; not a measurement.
{"formula": "Sr3WN4", "space_group": "Pmn2_1", "property": "point defect", "of": {"defect": "W on N's site", "site": ["N", "4b", 0.2023, 0.692, 0.5525]}, "method": {"name": "r²SCAN supercell at one k-point, searched from several starting structures in PBEsol, corrected for its size, and set against HSE06's band edges", "program": "VASP 6.6.1, with our DFT code for the band edges and the permittivity, and pydefect 0.10.1 for the correction"}, "notes": ["N₂ is taken as no richer than at 1000 K and 1 bar, and all else is at 0 K.", "The remaining notes are on the crystal's structure and ground state.", "The gap in r²SCAN is typically 20 to 30% too narrow, by our tests."], "caution": "Some of these results are doubtful; see the notes after them.", "structure": {"cell": {"a": 7.922, "b": 6.885, "c": 5.69}, "sites": [["Sr", "2a", 0, 0.1437, 0], ["Sr", "4b", 0.2433, 0.3255, 0.4989], ["W", "2a", 0, 0.821, 0.4662], ["N", "2a", 0, 0.0878, 0.5459], ["N", "2a", 0, 0.8161, 0.142], ["N", "4b", 0.2023, 0.692, 0.5525]], "relaxed_in": "r²SCAN", "starting_structure": "a calculated one from the Open Quantum Materials Database"}, "values": {"host_band_gap_eV": 3.13, "stable_charges": [2, 1, 0, -2], "further_charges_may_be_stable": true, "transition_levels": [{"charges": "+2/+1", "above_valence_band_eV": 1.27, "below_conduction_band_eV": 1.85}, {"charges": "+1/0", "above_valence_band_eV": 2.27, "below_conduction_band_eV": 0.86}, {"charges": "0/-2", "above_valence_band_eV": 3.1, "below_conduction_band_eV": 0.03}], "formation_energy_with_fermi_level_at_valence_band_top_eV": {"+2": 3.99, "+1": 5.26, "0": 7.53, "-1": 10.81, "-2": 13.73, "-3": 17.16}, "formation_energy_with_fermi_level_in_mid_gap_eV": 6.83, "growth_for_these_energies": {"favours_the_defect": "most", "chemical_potentials_from_elements_at_0_K_eV": {"W": -1.53, "N": -1.79}, "in_equilibrium_with": ["solid Sr₅W₂N₇ (structure by analogy)", "solid Sr₂N from the Materials Project"]}, "opposite_growth": {"chemical_potentials_from_elements_at_0_K_eV": {"W": -3.43, "N": -1.03}, "in_equilibrium_with": ["N₂ gas at 1000 K and 1 bar", "solid Sr₂N from the Materials Project"], "adds_to_formation_energy_eV": 2.66}, "unpaired_electrons": {"+2": 1, "+1": null, "0": 1, "-2": 1}, "capture_of_a_carrier": {"charge_before": 2, "captures": "electron", "zero_phonon_line_eV": 1.86, "relaxation_energy_eV": 0.69, "mean_phonon_energy_meV": 40, "huang_rhys_factor": 17.1, "classical_barrier_to_nonradiative_capture_eV": 0.49, "emission_peak_if_radiative_eV": 1.16, "emission_width_at_300_K_eV": 0.49}}, "ground_state": {"method": "r²SCAN", "program": "our DFT code", "energy_above_hull_meV_per_atom": 49, "magnetic_order": "none"}, "notes_on_the_results": {"notes": ["Charges from +2 to −3 were calculated, in a supercell of 64 atoms whose images lie 11.4 Å apart. There, at one mean-value k-point, away from Γ, VASP relaxed 29 defect structures with PBEsol, and then, with r²SCAN, the best at each charge that the defect held. A relaxation stops, often at its first step in the second functional, once it is predicted to gain under 4 meV more in the first or 8 meV in the second, and that gain is counted. One that runs out of steps may have up to 50 meV left. The size correction (after Kumagai and Oba) uses a static permittivity of 8.9 to 11.7 by axis. Of two sites it is on the one that is lowest at a charge of +1, by 1.23 eV in PBEsol. Its other charges were started only there, and on another site its levels may differ.", "Aligned by the mean electrostatic potential, HSE06's valence-band top lies 0.49 eV below r²SCAN's, and its conduction-band bottom 0.16 eV above r²SCAN's, whose gap is 2.48 eV with the supercell's settings. These values leave out spin–orbit coupling, which hardly changes the ground state's gap. Unless it is said below, a deep level stays put while those edges move, so its depth changes by that edge's shift.", "The level (0/−2) takes more than one electron at once (negative U), and there the charge −1 lies 0.18 eV higher.", "At a charge of +1, with two unpaired electrons and 66% of the atoms' spin on one W, it has 2 N at 1.91 to 1.98 Å, where N had 1 W at 1.90 Å and 3 Sr at 2.56 to 2.63 Å (of which 3 Sr are now 2.89 to 4.86 Å away and 1 W is now 3.03 Å away), and lies 2.3 Å off the site, and one Sr atom has moved 1.6 Å off its site. At a charge of 0, with one unpaired electron and 82% of the atoms' spin on one W, it has 2 N at 1.96 Å, where N had 1 W at 1.90 Å and 3 Sr at 2.56 to 2.63 Å (of which 3 Sr are now 2.85 to 4.83 Å away and 1 W is now 2.92 Å away), and lies 2.2 Å off the site, and one Sr atom has moved 1.6 Å off its site. At a charge of +2, with one unpaired electron and 86% of the atoms' spin on two W, it has 2 N at 1.89 to 1.92 Å, where N had 1 W at 1.90 Å and 3 Sr at 2.56 to 2.63 Å (of which 3 Sr are now 3.00 to 4.79 Å away and 1 W is now 2.76 Å away), and lies 2.1 Å off the site, and one Sr atom has moved 1.7 Å away from the defect's site. At a charge of −2, with one unpaired electron and 70% of the atoms' spin on one W, it has 1 N at 1.97 Å and 1 W at 2.26 Å, where N had 1 W at 1.90 Å and 3 Sr at 2.56 to 2.63 Å (of which 3 Sr are now 2.93 to 3.79 Å away), and lies 1.3 Å off the site.", "At a charge of +2 the defect can capture an electron from the conduction-band bottom, which frees 1.86 eV. The atoms then move, by 5.5 amu^½ Å in mass-weighted distance, and give 0.69 eV to phonons, so the emission peaks at 1.16 eV. Of that relaxation, 0.21 eV is the correction for the cell's size, mostly for the ions' polarisation beyond it. The motion and its forces are only those within the cell. By the forces that set off that motion, the phonons' mean energy is 40 meV, and so the Huang–Rhys factor is 17. That makes the band 0.39 eV wide at half its height in the cold, and 0.49 eV at 300 K. The two states' parabolas cross 0.49 eV up, which is the classical barrier to capture without light. Any error in HSE06's gap passes into these energies. Stiff modes rule the phonons' mean energy, so the Huang–Rhys factor is a lower bound. This isn't the light of a transition within W's own d or f shells, which wasn't calculated. In our tests in GaN, this method's emission peaks were 0.15 to 0.9 eV too low.", "At a charge of +1 at least one starting structure didn't settle, or rearranged the whole cell, and is left out. It didn't settle on every site, so a lower one may have been missed. Where W has a partly filled d or f shell, its levels are less sure, since r²SCAN misplaces such a shell. The spin isn't settled, since with no unpaired electrons the charge of +1 lies only about 0.05 eV higher than with two. That near the conduction-band bottom, and at so high a charge, (0/−2) may not lie in the gap at all, given the error of the correction for the cell's size.", "A separate search, for the crystal's doping limits, found this defect lower, with a formation energy at the valence-band top of 2.16 eV at a charge of +4 and 2.92 eV at +3, though perhaps on another site. So a stable charge or a level may be missing or wrong here.", "At a charge of −3, where it isn't stable, the last carriers may be the band's own, which only so small a cell holds near the defect. The level (0/−2) lies inside r²SCAN's own conduction band, and would leave the gap if it moved with that edge to HSE06's. Each charge's spin was chosen at a k-point that splits degenerate levels, and in PBEsol unless another came close there, so a higher one may be the true one. At a charge of +1, 0 and +2 it has moved so far that it is really an interstitial beside a vacancy. Only the nearest neighbours are listed, so longer bonds may be left out. HSE06 often makes so wide a gap too narrow, by a few tenths of an eV or, in the widest, by over 2 eV, so levels may lie further from one edge or both than is given, and one just inside the true gap may be missed. The edges' error also passes into the formation energies of charged states, and of those with a shallow or localised carrier.", "The remaining notes are on the crystal's structure and ground state.", "The crystal lies 49 meV per atom above another structure of this formula, one built by analogy with a form of Sr₃MoN₄, in space group C2/c."], "on_the_method": {"known_error": "This sort of defect wasn't checked systematically, but donors' levels deeper than 0.1 eV were 0.4 eV from measured ones on average, and anion vacancies' 0.6 eV; formation energies were 0.5 eV off for Schottky and Frenkel pairs, nearly all in halides, and a like calculation of neutral oxygen vacancies was 0.8 eV off."}}, "run_times": {"this_property": ["Our DFT code, r²SCAN single point (16 atoms, 36 k-points): 10 s on 4 vCPUs (AMD EPYC).", "Our DFT code, HSE06 single point with band energies (16 atoms, 36 k-points, bands at 1 k-point): 65 s on 16 vCPUs (AMD EPYC).", "Our DFT code, r²SCAN single point with band energies (16 atoms, 90 k-points, bands at 4 k-points): 20 s on 4 vCPUs (AMD EPYC).", "Our DFT code, r²SCAN DFPT Γ-point phonons, permittivity and Born charges with their ground state (16 atoms, 48 k-points, further k-points of its own for the field's response): 57 s on 16 vCPUs (AMD EPYC).", "pydefect, finite-size charge corrections, 35 runs: 2 to 3 s each on 4 vCPUs (AMD EPYC), summing to 80 s.", "Its runs, timed or not, include those on the perfect crystal, and any on an element, but not those behind its hull of competing phases."]}}